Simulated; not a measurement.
{"formula": "C16H11N4O3Re", "space_group": "P-1", "property": "effective masses", "method": {"name": "r²SCAN+rVV10 without spin–orbit coupling or phonons, as the bare bands' conductivity masses, averaged over each edge's carriers at 300 K", "program": "The DFT code and BoltzTraP2 26.3.1"}, "notes": ["A carrier's mass is the harmonic mean over directions.", "The distance to the next band is the least at one k-point, among the states within 0.1 eV of the edge.", "A density-of-states mass gives the effective density of states at 300 K, and can lie under the conductivity mass where a band isn't parabolic.", "Values are capped at 50 mₑ. A heavier mass is only rough, and the interpolation's noise can make it far too light.", "Coordinates of k are in the reciprocal axes of the conventional cell."], "caution": "The crystal's structure or ground state is in some doubt; see the notes after the results.", "structure": {"cell": {"a": 7.726, "b": 7.76, "c": 12.419, "alpha": 90.67, "beta": 100.36, "gamma": 92.07}, "sites": [["Re", "2i", 0.0945, 0.3161, 0.3423], ["C", "2i", 0.02, 0.779, 0.5454], ["C", "2i", 0.0266, 1, 0.1915], ["C", "2i", 0.0579, 0.117, 0.8884], ["C", "2i", 0.0632, 0.4989, 0.6804], ["C", "2i", 0.1477, 0.4485, 0.1094], ["C", "2i", 0.2068, 0.8163, 0.8458], ["C", "2i", 0.2055, 0.9802, 0.2522], ["C", "2i", 0.2193, 0.0782, 0.9502], ["C", "2i", 0.2437, 0.455, 0.4519], ["C", "2i", 0.2929, 0.9232, 0.9298], ["C", "2i", 0.3135, 0.8515, 0.2274], ["C", "2i", 0.4013, 0.43, 0.2147], ["C", "2i", 0.4244, 0.4861, 0.1134], ["C", "2i", 0.4325, 0.1, 0.3826], ["C", "2i", 0.4527, 0.023, 0.6395], ["C", "2i", 0.4867, 0.8503, 0.2818], ["O", "2i", 0.0886, 0.8343, 0.4769], ["O", "2i", 0.1584, 0.3872, 0.7012], ["O", "2i", 0.3312, 0.5395, 0.5194], ["N", "2i", 0.051, 0.8532, 0.7857], ["N", "2i", 0.2239, 0.406, 0.2119], ["N", "2i", 0.2629, 0.4979, 0.0465], ["N", "2i", 0.2652, 0.1028, 0.3301], ["H", "2i", 0.0026, 0.7636, 0.0964], ["H", "2i", 0.0062, 0.4423, 0.0824], ["H", "2i", 0.2624, 0.6963, 0.8268], ["H", "2i", 0.2835, 0.1686, 1.0135], ["H", "2i", 0.2649, 0.755, 0.1646], ["H", "2i", 0.3184, 0.0183, 0.5951], ["H", "2i", 0.4146, 0.8815, 0.9779], ["H", "2i", 0.4276, 0.2478, 0.7378], ["H", "2i", 0.4537, 0.4804, 0.914], ["H", "2i", 0.475, 0.2014, 0.4432], ["H", "2i", 0.4965, 0.4109, 0.2882]], "relaxed_in": "r²SCAN+rVV10", "starting_structure": "a measured one from the Crystallography Open Database"}, "values": {"electron_mass_mₑ": 12, "electron_masses_by_direction_mₑ": {"along [101]": 4.8, "at 23° from a": 31, "normal to the ac plane": "over 50"}, "electron_density_of_states_mass_mₑ": 9.6, "effective_density_of_conduction_states_at_300_K_per_cm3": 7.5e+20, "conduction_bottom_at": "zone-boundary point k = (0, 0.5, −0.5)", "distance_to_the_next_conduction_band_eV": 0.07, "hole_mass_mₑ": 36, "hole_masses_by_direction_mₑ": {"at 17° from a": 20, "at 6° from [1−11]": 37, "at 29° from the normal to the ac plane": "over 50"}, "hole_density_of_states_mass_mₑ": 13, "effective_density_of_valence_states_at_300_K_per_cm3": 1.2e+21, "valence_top_at": "zone-boundary point k = (0, 0.5, −0.5)", "distance_to_the_next_valence_band_eV": 0.0}, "ground_state": {"method": "r²SCAN+rVV10", "program": "dft", "energy_above_hull_meV_per_atom": 215, "magnetic_order": "none"}, "notes_on_the_results": {"notes": ["Electrons, whose edge lies at the zone-boundary point k = (0, 0.5, −0.5): 4.77 mₑ along [101], 30.9 at 23° from a and 440 normal to the ac plane, with a harmonic mean of 12.3. Their density-of-states mass, with all bands and valleys, is 9.62 mₑ. At the edge's own wavevector, the next band lies 0.22 eV higher. Among the states within 0.1 eV of the edge, that vertical distance falls to about 0.07 eV.", "Holes, whose edge lies at the zone-boundary point k = (0, 0.5, −0.5): 20.2 mₑ at 17° from a, 36.6 at 6° from [1−11] and 160 at 29° from the normal to the ac plane, with a harmonic mean of 36.2. Their density-of-states mass, with all bands and valleys, is 12.8 mₑ. At the edge's own wavevector, the next band lies 0.13 eV lower. Among the states within 0.1 eV of the edge, that vertical distance falls to zero.", "The remaining notes are on the crystal's structure and ground state.", "In our tests on crystals of molecules, so narrow a gap in r²SCAN+rVV10 was typically 25 to 40% narrower than HSE06's."], "on_the_method": {"known_error": "We have no test on crystals of molecules or on bands as narrow as its electrons' and holes', whose masses depend strongly on the functional, and whose real carriers often hop as small polarons."}}, "run_times": {"this_property": ["r²SCAN+rVV10 single point with band energies, 4 runs (70 atoms, 12 k-points): from 35 s (bands at 42 k-points) to 2.2 min (bands at 320 k-points) on 16 vCPUs, summing to 5.7 min.", "BoltzTraP2, band interpolation and Boltzmann transport (70 atoms, 7 bands, 266 irreducible k-points): 3 s on 4 vCPUs (Intel Xeon).", "Together these used 91 vCPU-minutes."]}}